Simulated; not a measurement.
{"formula": "ScOsH5", "space_group": "Cmcm", "property": "relaxed structure and formation energy", "method": {"name": "r²SCAN", "program": "dft", "known_error": "On compounds other than oxides and halides in our tests, it missed measured formation enthalpies by 0.06 eV per atom and volumes by 1.6% on average. Its competing phases and elements may have used any of our builds. Put on one zero, their energies agreed within 0.13 meV per atom in nine of ten, but about one magnetic run in fifty ended in another state."}, "notes": ["A learned potential took the relaxation's first steps, and DFT finished it. No distortion of lower symmetry was looked for, except any that an order of spins or orbitals brings, so the crystal may be unstable against one.", "The values with spin–orbit coupling rest on a further run, with no atom moved. All the others leave it out.", "The hull is built from a list of measured and predicted phases of these elements, in the same method. Most of those were relaxed by a learned potential and then loosely by DFT, which in a few left the potential's cell as it was.", "In our tests the cohesive energies of 22 transition metals missed by 0.4 eV per atom on average, and a compound carries its elements' errors in proportion.", "The formation energy leaves out zero-point energy, which matters with so much hydrogen.", "A label such as H1 counts that element's sites, in the structure's order.", "The formation energy is relative to hcp Sc (ferromagnetic in r²SCAN, unlike the real metal; the moments lower that metal by about 40 meV per Sc atom), hcp Os and H₂ molecules.", "Our list of phases has no other structure of this formula, so none was compared.", "The gap in r²SCAN is typically 20 to 30% too narrow, by our tests.", "With spin–orbit coupling a gap in r²SCAN is usually too narrow, so it needn't be nearer the real one than the gap without."], "structure": {"cell": {"a": 4.539, "b": 8.076, "c": 5.889}, "sites": [["Sc", "4c", 0, 0.3231, 0.25], ["Os", "4a", 0, 0, 0], ["H", "4c", 0, 0.8782, 0.25], ["H", "16h", 0.2237, 0.3697, 0.5628]], "relaxed_in": "r²SCAN", "before_relaxation": {"source": "a guess, made by putting other elements into another crystal's structure, and relaxing or resizing it with learned potentials", "space_group": "Cmcm", "cell": {"a": 4.581, "b": 8.034, "c": 5.873}, "sites": [["Sc", "4c", 0, 0.3283, 0.25], ["Os", "4a", 0, 0, 0], ["H", "4c", 0, 0.8776, 0.25], ["H", "16h", 0.2262, 0.3684, 0.5628]]}}, "values": {"formation_energy_eV_per_atom": -0.372, "energy_above_hull_meV_per_atom": 0, "cohesive_energy_eV_per_atom": 3.78, "band_gap_eV": 1.36, "gap_is_direct": false, "least_direct_gap_eV": 1.57, "density_g_per_cm3": 7.39, "volume_Å3_per_atom": 7.71, "magnetic_order": "none", "formation_energy_with_spin_orbit_eV_per_atom": -0.365, "band_gap_with_spin_orbit_eV": 1.25, "least_direct_gap_with_spin_orbit_eV": 1.44, "dimensions_of_bonding": 3, "is_polar": false, "nearest_neighbours_Å": {"Os–H": 1.68, "Sc–H": 2.14}, "neighbours": {"Sc": "10 H (4 at 2.14, 4 at 2.28 and 2 at 2.31 Å) and 6 Os (2 at 3.00 and 4 at 3.06 Å)", "Os": "6 H (4 at 1.68 and 2 at 1.77 Å), 2 Os at 2.94 Å and 6 Sc (2 at 3.00 and 4 at 3.06 Å) [OsH₆ octahedron, angles 80 to 100°]", "H1": "2 Os at 1.77 Å (113° apart) and 2 Sc at 2.31 Å", "H2": "1 Os at 1.68 Å and 2 Sc at 2.14 and 2.28 Å"}, "shortest_distances_of_other_pairs_Å": {"Sc–Sc": 3.9}, "lowest_mixture_of_other_formulas": [{"formula": "ScH3", "space_group": "P6_3cm", "share_of_atoms": 0.571, "formation_energy_eV_per_atom": -0.602, "structure_is_by_analogy": true}, {"formula": "H2", "share_of_atoms": 0.286}, {"formula": "Os", "share_of_atoms": 0.143}], "energy_above_that_mixture_meV_per_atom": -28}, "notes_on_the_results": {"notes": ["Through its 10 H, Sc shares edges with 4 Sc and 6 Os, and corners with 2 Sc. Through its 6 H, Os shares edges with 6 Sc, and corners with 2 Os (Os–H–Os 113°).", "The relaxed crystal is itself among the listed phases, one built by analogy with a form of TmOsH₅.", "No moments survive from a start with parallel spins.", "The band gap is indirect, from the zone-boundary point k = (0.5, 0.5, 0) to a point near k = (0.19, 0, 0.33). The least direct gap lies at a point near k = (0.05, 0, 0.27). Here k is in the reciprocal axes of the conventional cell."]}, "run_times": {"relaxation_and_ground_state": ["The learned potential PET-MAD, first guess at the structure, which DFT may not use (14 atoms): 11 s on 4 vCPUs (AMD EPYC).", "r²SCAN single point, 3 runs (14 atoms): from 5 s (72 k-points) to 9 s (384 k-points) on 4 vCPUs (AMD EPYC), summing to 21 s.", "r²SCAN relaxation (14 atoms, 90 k-points, 7 steps): 11 s on 4 vCPUs (AMD EPYC).", "r²SCAN single point with band energies, 3 runs (14 atoms, 90 k-points): from 7 s (bands at 107 k-points) to 8 s (bands at 45 k-points) on 4 vCPUs (AMD EPYC), summing to 23 s.", "r²SCAN+SOC single point with band energies, 2 runs (14 atoms, 72 k-points): 5 s (bands at 14 k-points) and 6 s (with a search for the band edges over many further k-points) on 16 vCPUs (AMD EPYC).", "Together these used 7.3 vCPU-minutes."]}}